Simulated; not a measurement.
{"formula": "K2Be2SnF8", "space_group": "R-3m", "property": "relaxed structure and formation energy", "method": {"name": "r²SCAN", "program": "dft", "known_error": "On oxides and halides in our tests, it missed measured formation enthalpies by 0.07 eV per atom and volumes by 1% on average. Its competing phases and elements may have used any of our builds. Put on one zero, their energies agreed within 0.13 meV per atom in nine of ten, but about one magnetic run in fifty ended in another state."}, "notes": ["A learned potential took the relaxation's first steps, and DFT finished it. No distortion of lower symmetry was looked for, except any that an order of spins or orbitals brings, so the crystal may be unstable against one.", "The values with spin–orbit coupling rest on a further run, with no atom moved. All the others leave it out.", "The hull is built from a list of measured and predicted phases of these elements, in the same method. Most of those were relaxed by a learned potential and then loosely by DFT, which in a few left the potential's cell as it was.", "A label such as F1 counts that element's sites, in the structure's order.", "The formation energy is relative to bcc K, hcp Be, grey Sn and F₂ molecules.", "Our list of phases has no other structure of this formula, so none was compared.", "The gap of a halide in r²SCAN is typically 25 to 35% too narrow, by our tests."], "values": {"formation_energy_eV_per_atom": -3.141, "energy_above_hull_meV_per_atom": 19, "cohesive_energy_eV_per_atom": 4.65, "band_gap_eV": 5.03, "gap_is_direct": false, "least_direct_gap_eV": 5.11, "density_g_per_cm3": 3.58, "volume_Å3_per_atom": 13.09, "magnetic_order": "none", "formation_energy_with_spin_orbit_eV_per_atom": -3.137, "band_gap_with_spin_orbit_eV": 4.96, "least_direct_gap_with_spin_orbit_eV": 5.04, "dimensions_of_bonding": 3, "is_polar": false, "nearest_neighbours_Å": {"Be–F": 1.53, "Sn–F": 2.51, "K–F": 2.52}, "neighbours": {"K": "10 F (1 at 2.52, 3 at 2.75 and 6 at 2.80 Å)", "Be": "4 F (1 at 1.53 and 3 at 1.56 Å) [BeF₄ tetrahedron]", "Sn": "6 F at 2.51 Å", "F1": "1 Be at 1.53 Å and 1 K at 2.52 Å", "F2": "1 Be at 1.56 Å, 1 Sn at 2.51 Å and 3 K (1 at 2.75 and 2 at 2.80 Å)"}, "shortest_distances_of_other_pairs_Å": {"K–Be": 3.37, "Be–Sn": 3.4, "K–K": 3.42}, "lowest_mixture_of_other_formulas": [{"formula": "KBeF3", "space_group": "P2_12_12_1", "share_of_atoms": 0.385, "formation_energy_eV_per_atom": -3.383, "structure_is_from": "the Materials Project"}, {"formula": "KBe2F5", "space_group": "C2", "share_of_atoms": 0.308, "formation_energy_eV_per_atom": -3.43, "structure_is_by_analogy": true}, {"formula": "KSn2F5", "space_group": "P1", "share_of_atoms": 0.308, "formation_energy_eV_per_atom": -2.61, "structure_is_from": "the Materials Project"}], "energy_above_that_mixture_meV_per_atom": 19}, "structure": {"cell": {"a": 5.384, "c": 20.339}, "sites": [["K", "6c", 0, 0, 0.2018], ["Be", "6c", 0, 0, 0.401], ["Sn", "3a", 0, 0, 0], ["F", "6c", 0, 0, 0.3259], ["F", "18h", 0.1574, 0.8426, 0.5733]], "relaxed_in": "r²SCAN", "before_relaxation": {"source": "a calculated one, made by putting other elements into a structure from the Materials Project or the Crystallography Open Database and relaxing it with the learned potential PET-OMat", "space_group": "R-3m", "cell": {"a": 5.5, "c": 20.678}, "sites": [["K", "6c", 0, 0, 0.2027], ["Be", "6c", 0, 0, 0.3998], ["Sn", "3a", 0, 0, 0], ["F", "6c", 0, 0, 0.3253], ["F", "18h", 0.1567, 0.8433, 0.5746]]}}, "notes_on_the_results": {"notes": ["Through its 4 F, Be shares corners with 3 Sn. Through its 6 F, Sn shares corners with 6 Be. That count leaves out K.", "No moments survive from a start with parallel spins.", "The band gap is indirect, from a point near k = (0.25, 0.38, 1) to the zone-boundary point k = (0.5, 0, 0.5). The least direct gap lies at the zone-boundary point k = (0.5, 0, 0.5). Here k is in the reciprocal axes of the conventional cell."]}, "run_times": {"relaxation_and_ground_state": ["The learned potential PET-MAD, first guess at the structure, which DFT may not use (13 atoms): 13 s on 4 vCPUs (AMD EPYC).", "r²SCAN single point, 2 runs (13 atoms): 6 s (49 k-points) and 22 s (108 k-points, spin-polarised) on 4 vCPUs (Intel Xeon).", "r²SCAN relaxation (13 atoms, 108 k-points, 7 steps): 16 s on 4 vCPUs (Intel Xeon).", "r²SCAN relaxation (13 atoms, 245 k-points, 2 steps): 8 s on 16 vCPUs (Intel Xeon).", "r²SCAN single point with band energies, 3 runs (13 atoms, 108 k-points): from 9 s (bands at 22 k-points) to 16 s (bands at 52 k-points) on 4 vCPUs (Intel Xeon), summing to 37 s.", "r²SCAN+SOC single point with band energies (13 atoms, 49 k-points, bands at 10 k-points): 5 s on 16 vCPUs (Intel Xeon).", "Together these used 9.7 vCPU-minutes."]}}